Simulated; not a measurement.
{"formula": "Pd2In3", "space_group": "P-3m1", "property": "lattice thermal conductivity", "of": {"temperature_K": 300}, "method": {"name": "the phonons' Boltzmann equation with three-phonon, four-phonon and isotope scattering but none by electrons, and wave-like tunnelling between branches, on forces from r²SCAN", "program": "The DFT code, phono3py 4.13 and FourPhonon 1.3, with our own scripts for the force constants", "known_error": "In our test on six metals, against the lattice's part in published calculations that have the electrons' scattering, three came within 15% and three were about 2 to 4 times too high, and four carbides and nitrides that we checked for their high values were 4 to 9 times too high."}, "notes": ["The conductivity is a mean over directions, for the perfect lattice as it is at 0 K, whether or not that survives to this temperature.", "The force constants were fitted to the forces in 114 randomly displaced supercells, without the long-range forces of Born charges, which need a gap.", "In r²SCAN the crystal has no gap, or one of under 0.1 eV. Heat that electrons carry, which is most of a good metal's, is left out, and so is their scattering of phonons. In our test, InAs, InSb and black phosphorus, whose calculated gaps are under 0.1 eV, came within 13% of their measured conductivities. Cu, TiC and θ-TaN came within 15% of the lattice's part in published calculations that have that scattering, but W was 4 times as high. Al was about 2 to 3.5 times as high as published even without it.", "The strongest bonds set the cubic forces' share, which says little of a loosely held atom.", "The carriers' medians are weighted by the heat that each mode carries, and that of the free path needn't be the product of the other two. These medians follow whichever modes still carry the heat, so more scattering can raise them.", "Branches are counted from the lowest at each wavevector.", "The phonons' mesh has 2,475 wavevectors, and a listed mode's share of the heat is that of all its equivalent wavevectors together. The modes nearest Γ also stand for the longer waves that the mesh misses, so their shares, and those of the lowest frequencies, depend on the mesh.", "Tunnelling between branches is in the conductivity, and is left out of the shares of the heat and of the medians. Tunnelling isn't calculated again for any figure in grains, with one isotope or without four-phonon scattering.", "The grains' walls are taken to scatter every phonon.", "The heat capacity and the diffusivity too are the vibrations' alone.", "The supercells' electrons are smeared by 0.2 eV, which weakens any anomaly that comes from the Fermi surface.", "Wavevectors q are in the reciprocal axes of the conventional cell."], "values": {"conductivity_W_per_m_K": 2.3, "conductivity_by_axis_W_per_m_K": {"a": 2.1, "b": 2.1, "c": 2.6}, "isotopically_pure_conductivity_W_per_m_K": 2.3, "conductivity_in_100_nm_grains_W_per_m_K": 1.7, "lattice_thermal_diffusivity_mm2_per_s": 1.1, "isochoric_heat_capacity_MJ_per_m3_K": 2.02, "heat_carriers": {"median_free_path_nm": 21, "median_speed_km_per_s": 1.9, "median_lifetime_ps": 8.8, "percent_of_heat_capacity_that_carries_half_the_heat": 0.96}, "frequency_below_which_heat_is_carried_cm-1": {"50%": 44, "90%": 110}, "percent_of_heat_by_frequency_cm-1": {"0 to 20": 14, "20 to 40": 30, "40 to 60": 20, "60 to 80": 12, "80 to 100": 9, "100 to 120": 8, "120 to 140": 4, "over 140": 3}, "percent_of_heat_by_branch": {"1": 21, "2": 22, "3": 31, "4": 4, "5": 4, "6": 3, "7 to 15": 14}, "modes_that_carry_the_most_heat": [{"branch": 3, "at": "q = (1/15, 0, 0)", "equivalent_wavevectors": 6, "frequency_cm-1": 23, "speed_km_per_s": 4.0, "lifetime_ps": 40, "percent_of_heat": 5.2}, {"branch": 3, "at": "q = (1/15, 0, 1/11)", "equivalent_wavevectors": 6, "frequency_cm-1": 32, "speed_km_per_s": 4.1, "lifetime_ps": 31, "percent_of_heat": 3.8}, {"branch": 2, "at": "q = (1/15, 0, 0)", "equivalent_wavevectors": 6, "frequency_cm-1": 12, "speed_km_per_s": 2.1, "lifetime_ps": 85, "percent_of_heat": 3.1}, {"branch": 1, "at": "q = (1/15, 0, 0)", "equivalent_wavevectors": 6, "frequency_cm-1": 11, "speed_km_per_s": 2.0, "lifetime_ps": 86, "percent_of_heat": 2.9}, {"branch": 3, "at": "q = (0, 1/15, 1/11)", "equivalent_wavevectors": 6, "frequency_cm-1": 32, "speed_km_per_s": 4.0, "lifetime_ps": 21, "percent_of_heat": 2.5}, {"branch": 3, "at": "q = (1/15, 1/15, 1/11)", "equivalent_wavevectors": 12, "frequency_cm-1": 44, "speed_km_per_s": 3.8, "lifetime_ps": 14, "percent_of_heat": 2.4}, {"branch": 1, "at": "q = (0, 1/15, 1/11)", "equivalent_wavevectors": 6, "frequency_cm-1": 16, "speed_km_per_s": 2.0, "lifetime_ps": 78, "percent_of_heat": 2.2}, {"branch": 3, "at": "q = (0, 0, 1/11)", "equivalent_wavevectors": 2, "frequency_cm-1": 25, "speed_km_per_s": 4.5, "lifetime_ps": 32, "percent_of_heat": 1.9}], "heat_capacity_weighted_anharmonic_linewidth_percent_of_frequency": 3.3, "cubic_forces_at_classical_thermal_displacements_percent_of_harmonic": 22, "four_phonon_percent_of_heat_carrying_phonons_scattering": 9, "tunnelling_percent_of_conductivity": 6}, "structure": {"cell": {"a": 4.562, "c": 5.537}, "sites": [["Pd", "2d", "1/3", "2/3", 0.1493], ["In", "1a", 0, 0, 0], ["In", "2d", "1/3", "2/3", 0.6445]], "relaxed_in": "r²SCAN", "starting_structure": "a calculated one from the Materials Project"}, "ground_state": {"method": "r²SCAN", "program": "dft", "energy_above_hull_meV_per_atom": 0, "magnetic_order": "none"}, "notes_on_the_results": {"notes": ["The conductivity would be 10% higher without four-phonon scattering, and 2% lower in the relaxation-time approximation.", "Our own correction for the longest sound waves, which phono3py's mesh samples poorly, gives 11% of the conductivity.", "A separate calculation of its harmonic spectrum, by frozen waves, found no imaginary mode at its own wavevectors."]}, "run_times": {"this_property": ["Drawing of randomly displaced supercells: 1 s on 4 vCPUs (Intel Xeon).", "r²SCAN single point, 118 runs: from 8 s (20 atoms, 48 k-points) to 66 s (30 atoms, 80 k-points) on 16 vCPUs, summing to 43 min.", "phono3py and FourPhonon, phonon Boltzmann transport with three-phonon scattering and randomly sampled four-phonon processes, after a fit of force constants to given forces (5 atoms, 2,475 three-phonon q-points): 2.4 min on 16 vCPUs (AMD EPYC).", "Together these used 12 vCPU-hours."]}}